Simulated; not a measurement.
{"formula": "Sr2ScSbO6", "space_group": "P2_1/c", "property": "band gap's change with temperature", "method": {"name": "the non-adiabatic theory of Allen, Heine and Cardona, with r²SCAN's electrons and harmonic phonons from displaced atoms in a supercell, and a learned potential's thermal expansion", "program": "VASP 6.6.1, with our DFT code for the Born charges, the electronic permittivity and the expansion's effect on the gap; UPET 0.3.1 for the learned potentials; phonopy 4.13.0 to test the phonons; and our own scripts for the force constants, the longest polar waves, Fröhlich's estimate and the expansion", "known_error": "In our tests on tetrahedral group IV, III–V and II–VI semiconductors, 12 slopes near 300 K were typically 12% off measurement, mostly too gentle, and 15 zero-point shifts 40% off (most against the values in Miglio et al., arXiv:2011.12765), mostly too large in size, but other crystals may err far more: in LiH the method missed nearly all of the gap's measured fall from 0 to 300 K."}, "notes": ["Each shift, and each change of the cell, is from the static crystal, whose atoms are at rest. A band edge's shift is positive upward in energy. The edges' wave vectors are the ground state's, and a real or warm crystal may order its valleys otherwise. Excitons, spin–orbit coupling and the phonons' anharmonicity are left out.", "The thermal expansion is by the quasi-harmonic approximation to first order, in the learned potential PET-OMAD, on a structure that the potential relaxed and DFT didn't. Its strains are put on the cell that is given, and DFT gives their effect on the gap.", "Such potentials' expansions are typically 10 to 20% off measurement, and sometimes far more, and they often err on which axis expands more.", "The phonons were calculated in one supercell, of 80 atoms and with one wave vector for its electrons, and interpolated to a mesh of 16×16×8, with a correction for longer polar waves.", "A broadening of the levels by 20 meV leaves the polar phonons' part of the slope unsure by about 20%, and usually too steep.", "With Sb, spin–orbit coupling can change an edge and its shift.", "Fröhlich's binding, αħω, is what the field of the polar phonons alone would give a carrier at its band edge, and is only for comparison. Its mass is the square of the mean of √m over directions and over the edge's bands, a polar phonon's energy from the edge.", "A band edge's k is in the reciprocal vectors of the cell that is given.", "The gap at 300 K is the ground state's gap without spin–orbit coupling plus the shift, so it has that gap's error.", "The remaining notes are on the crystal's structure and ground state.", "The gap in r²SCAN is typically 20 to 30% too narrow, by our tests."], "caution": "Some of these results are doubtful; see the notes after them.", "structure": {"cell": {"a": 5.7, "b": 5.689, "c": 9.848, "beta": 125.3}, "sites": [["Sr", "4e", 0.254, 0.0167, 0.7503], ["Sc", "2a", 0, 0, 0], ["Sb", "2d", 0.5, 0, 0.5], ["O", "4e", 0.2001, 0.0074, 0.2568], ["O", "4e", 0.2641, 0.7212, 0.0296], ["O", "4e", 0.3098, 0.2333, 0.0297]], "relaxed_in": "r²SCAN", "starting_structure": "a calculated one from the Materials Project"}, "values": {"slope_at_300_K_meV_per_K": -1.01, "zero_point_shift_meV": -647, "shift_at_300_K_meV": -813, "change_from_0_to_300_K_meV": -166, "band_gap_at_300_K_in_r²SCAN_eV": 3.72, "by_vibrations_at_a_fixed_lattice": {"slope_at_300_K_meV_per_K": -0.72, "zero_point_shift_meV": -577, "shift_at_300_K_meV": -687}, "by_thermal_expansion": {"slope_at_300_K_meV_per_K": -0.29, "zero_point_shift_meV": -70, "shift_at_300_K_meV": -126}, "valence_edge_at_a_fixed_lattice": {"at": "the zone-boundary point k = (0.5, 0.5, −0.5)", "slope_at_300_K_meV_per_K": 0.37, "zero_point_shift_meV": 312, "shift_at_300_K_meV": 368}, "conduction_edge_at_a_fixed_lattice": {"at": "Γ", "slope_at_300_K_meV_per_K": -0.35, "zero_point_shift_meV": -265, "shift_at_300_K_meV": -319}, "frohlich_coupling": {"hole": 5.2, "electron": 2.4}, "frohlich_binding_meV": {"hole": 345, "electron": 158}, "frohlich_mass_m_e": {"hole": 3.0, "electron": 0.64}, "mean_electronic_permittivity": 3.9, "mean_static_permittivity": 18.8, "mean_polar_phonon_meV": 66, "mean_phonon_meV": 41, "rms_displacement_along_one_axis_pm": {"O": {"0 K": 5.9, "300 K": 8.8}, "Sc": {"0 K": 3.8, "300 K": 5.9}, "Sr": {"0 K": 4.1, "300 K": 8.4}, "Sb": {"0 K": 2.7, "300 K": 4.9}}, "volume_change_in_a_learned_potential_percent": {"0 K": 0.82, "300 K": 1.49}, "axes_change_at_300_K_in_a_learned_potential_percent": {"a": 0.46, "b": 0.53, "c": 0.5}}, "measured": ["Measured on Sr2ScSbO6 (tetragonal): static permittivity 12.5 (at 1 MHz)."], "ground_state": {"method": "r²SCAN", "program": "our DFT code", "energy_above_hull_meV_per_atom": 0, "band_gap_eV": 4.54, "band_gap_with_spin_orbit_eV": 4.54, "magnetic_order": "none"}, "notes_on_the_results": {"notes": ["Relaxed again for the vibrations, in the same cell, the atoms move by up to 0.01 Å.", "A second learned potential, PET-MAD, gives its own expansion, likewise of a structure that it relaxed, which moves the gap by −62 meV at 0 K and −100 meV at 300 K, with a slope of −0.213 meV/K.", "Halving that mesh moves the shifts at 0 and 300 K by 13 and 11 meV, and the slope by 0.00 meV/K.", "Another valley lies close to the valence edge, and may shift differently.", "In VASP's runs for the vibrations, the gap between the wave vectors of the ground state's edges is 4.47 eV before any shift."]}, "run_times": {"this_property": ["Our DFT code, r²SCAN single point (20 atoms, 36 k-points): 11 s on 4 vCPUs (Intel Xeon 6975P-C).", "Our DFT code, r²SCAN DFPT permittivity and Born charges with their ground state (20 atoms, 36 k-points, further k-points of its own for the field's response): 17 s on 16 vCPUs (AMD EPYC).", "The learned potential PET-OMAD, relaxation, and quasi-harmonic phonons in supercells (20-atom unit cell): 2.1 min on 16 vCPUs (AMD EPYC).", "Our DFT code, r²SCAN single point, 7 runs (20 atoms, 150 k-points): 7 to 15 s each on 16 vCPUs, summing to 81 s.", "Our DFT code, r²SCAN single point with band energies, 7 runs (20 atoms, 36 k-points, bands at 59 k-points): 6 to 21 s each on 16 vCPUs, summing to 82 s.", "The learned potential PET-MAD, relaxation, and quasi-harmonic phonons in supercells (20-atom unit cell): 1.8 min on 16 vCPUs (Intel Xeon).", "Our DFT code, r²SCAN single point with band energies, 6 runs (20 atoms, 36 k-points): from 11 s (bands at 1 k-point) to 17 s (bands at 15 k-points) on 4 vCPUs (AMD EPYC), summing to 83 s."]}}